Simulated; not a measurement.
{"formula": "CrSn(SO4)2", "space_group": "C2/m", "property": "refractive index and optical absorption", "method": {"name": "r²SCAN+U by independent particles, moved to HSE06's gap, without excitons, local fields, phonons or spin–orbit coupling", "program": "dft", "known_error": "We have no test on magnets, and in our tests on 54 other crystals with direct gaps over 1.2 eV, it missed the refractive index measured below the gap by 3% on average."}, "notes": ["The onsets share the error of HSE06's gap. In our tests on 44 magnetic insulators of 3d metals, HSE06 missed the measured gap, mostly an edge of absorption, by 0.7 eV on average, and was usually too wide.", "The remaining notes are on the crystal's structure and ground state.", "In our tests on oxides, the gap in r²SCAN with a U missed measured ones by 0.5 eV on average, and was about as often too wide as too narrow.", "r²SCAN+U can choose the wrong magnetic order, or give one to a crystal that really has none."], "caution": "Some of these results are doubtful; see the notes after them.", "structure": {"cell": {"a": 8.439, "b": 5.21, "c": 7.381, "beta": 91.99}, "sites": [["Cr", "2a", 0, 0, 0], ["Sn", "2c", 0, 0, 0.5], ["S", "4i", 0.3705, 0, 0.7748], ["O", "4i", 0.26, 0, 0.9194], ["O", "4i", 0.2975, 0, 0.59], ["O", "8j", 0.0241, 0.2663, 0.2109]], "relaxed_in": "r²SCAN+U (U = 1 eV on Cr)", "starting_structure": "a calculated one from the Alexandria database"}, "values": {"refractive_index_at_long_wavelengths": 1.77, "electronic_permittivity": 3.13, "refractive_index_at_589_nm": 1.8, "refractive_index_at_589_nm_by_polarisation": {"along b": 1.78, "at 30° from a": 1.79, "at 28° from c": 1.83}, "birefringence_at_long_wavelengths": 0.049, "birefringence_at_589_nm": 0.055, "abbe_number": 34, "onset_of_direct_absorption_at_1_per_μm_eV": 3.65, "onset_above_band_gap_eV": 0.48, "onset_of_direct_absorption_at_10_per_μm_eV": 6.42, "direct_absorption_at_589_nm_per_μm": 0, "efficiency_of_an_ideal_solar_cell_0.5_μm_thick_by_direct_absorption_percent": 1.2}, "ground_state": {"method": "r²SCAN+U", "program": "dft", "energy_above_hull_meV_per_atom": 171, "magnetic_order": "antiferromagnetic"}, "notes_on_the_results": {"notes": ["Every transition is moved up by 1.60 eV, which makes the least direct gap 3.19 eV, as in HSE06. The band gap in HSE06 is 3.16 eV, and without phonons nothing is absorbed between the two.", "The transition across r²SCAN+U's least direct gap is forbidden or nearly so: its Kane energy 2|p|²/m is under 0.01 eV. No transition at that point up to 3.0 eV higher has a mean Kane energy of 1 eV.", "Direct absorption that is under 1 per μm, but can still matter in a thick piece, begins at the least direct gap of 3.19 eV.", "Some polarisation reaches 1 per μm at 3.30 eV, and at 4.09 eV all of them do, a spread of 0.79 eV. The first polarisation lies at 44° from a and the last at 34° from b, 60° apart. In between, the strongest absorption falls back to 0.05 per μm, at 3.51 eV.", "Up to 10 eV, the mean ε₂, smoothed by 0.1 eV, has 5 peaks, of which the lowest in energy and the most prominent are 0.33 at 4.2 eV, 3.0 at 7.2 eV, 3.7 at 8.2 eV and 3.1 at 9.4 eV.", "Sunlight (AM1.5G) offers 1.2 mA/cm² above the band gap of 3.16 eV, of which a film 500 nm thick on a mirror, with no reflection at its front, absorbs 0.5. With only the radiative loss of a perfect absorber with that gap, a film's efficiency would be 1.2%. That is as uncertain as the absorption near the edge.", "The shift exceeds the gap that it corrects, so the strength of the absorption near the edge is uncertain. Where that absorption is strong, the index is uncertain too, even at long wavelengths. In a magnet one shift for all transitions is crude, and those within an ion's own shell, which colour many such crystals, are missing."]}, "run_times": {"this_property": ["HSE06 single point with band energies (24 atoms, 32 k-points, bands at 1 k-point, spin-polarised): 46 s on 16 vCPUs (AMD EPYC).", "r²SCAN+U single point with independent-particle optics (24 atoms, 128 k-points, 169 bands, k·p interpolation between the k-points, spin-polarised): 99 s on 16 vCPUs (AMD EPYC).", "r²SCAN+U single point with independent-particle optics (24 atoms, 128 k-points, 1 k-point for the optics, 44 empty bands, spin-polarised): 39 s on 16 vCPUs (AMD EPYC).", "Together these used 49 vCPU-minutes."]}}